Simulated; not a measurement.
{"series": "La in place of the oxide's cation, in a stack of monoclinic HfO₂(001) between TiN(111) electrodes, by its depth", "what_changes": "its depth", "about": "These values are gathered from the members' own records, and the series may have further members that aren't given here. A pair of members is compared in the methods that have both. The methods disagree on it if two put it in opposite orders, each by more than any stated margin, and it's otherwise too close to tell if one is within that margin. Signs are counted likewise. A percentage is null where the mean size is within the margin. Agreement between methods doesn't show that they're right.", "quantities": [{"quantity": "the formation energy at the electrode's Fermi level, with atoms from their elements, in eV", "methods_and_checks": ["Plane-wave PAW DFT, with waves that fade out about a cutoff of 510 eV and end at 561, a shifted 2×2×1 k-mesh and 0.2 eV of Gaussian smearing, extrapolated to none. The meta-GGA r²SCAN relaxed all the atoms, and so did the screened hybrid HSE06 for a defect that was put over 3.5 Å into the oxide. The other values, with the meta-GGA LAK's and the GGA PBEsol's, are single points on r²SCAN's structures. Each functional's last run had a search for lower electronic states, and a free spin unless a note says otherwise. A hybrid gives the oxide the widest gap of these, and is the least suited to the metal. Against 10 measured barriers for electrons, in stacks with stoichiometric interfaces, HSE06 was 1.34 eV off on average (42% of their size), mostly too low. That failed our check, as it did no better between like cases than predicting no change. Against 8 measured barriers for electrons, in stacks with oxidised interfaces, HSE06 was 0.80 eV off on average (25% of their size), mostly too low. That failed our check, as it did no better between like cases than predicting no change. A defect's shift of the barrier had the measured sign in 9 of 9 cases in HSE06, as a median over sites, though 7 of those medians were under 0.1 eV. No formation energy or size of a shift was checked. The cell is neutral, so any charge on the defect comes from the electrodes, whose Fermi level sets it. Every value is for this cell's 6.3 × 10¹³ defects per cm², with no correction to a lone defect. Inside the oxide that density favours smaller charges, lowers a positive defect's levels and raises a negative one's. No value has vibrations or temperature."], "members": [{"member": "2.7 Å from the electrode's outer plane at interface 1, where Hf163 had six O", "note": "In PBEsol the oxide's inner atoms hold a little charge at the Fermi level, in the tails of the electrode's states or in states of their own.", "LAK": 0.21, "r²SCAN": -0.1, "PBEsol": -0.41}, {"member": "7.7 Å from the electrode's outer plane at interface 2, in the monoclinic HfO₂, where Hf271 had seven O", "LAK": 0.84, "r²SCAN": 0.56}], "agreement": {"margin": 0.05, "all methods": {"on_each_member's_sign": {"agree": 1, "disagree": 1}, "on_each_pair's_order": {"agree": 1, "disagree": 0}}, "r²SCAN against LAK": {"on_each_member's_sign": {"agree": 1, "disagree": 1}, "on_each_pair's_order": {"agree": 1, "disagree": 0}, "mean_difference": -0.295, "mean_absolute_difference_as_percent_of_the_mean_size": 56.2, "mean_absolute_difference_in_changes_between_members_as_percent_of_their_mean_size": 4.8}}}]}